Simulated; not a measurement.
{"material": "BeO with Mg on 4.17% of the cation sites, stress-free", "series": ["Wurtzites with 2 Mg on cation sites, in a cell of 48 formula units, stress-free: the host changes", "BeO with n Mg on cation sites, in a cell of 48 formula units, stress-free: the number n changes"], "method": "Plane-wave PAW DFT in our DFT code, with static nuclei, in a neutral periodic cell of 48 formula units, Be46Mg2O48. Structures were searched with the learned potential PET-MAD, which also proposed the steps, and relaxed on r²SCAN+rVV10's forces at the k-point (¼, ¼, ¼). Values in r²SCAN, PBEsol and LDA are each relaxed again in that functional, on its own lattice, and HSE06's are single points on the r²SCAN+rVV10 structures. Energies, gaps and charges are taken on four k-points that include Γ, after a search for lower electronic states, which also tries spin in the main method, and in the others if the gap is narrow. A gap is between the last filled and the first empty level there, a defect's included. The smooth cutoff is centred at 570 eV, or 510 eV in HSE06. The cell's size and c/a are free, and it keeps its hexagonal or cubic shape. The cations are in one fixed quasi-random arrangement. Coordinations are Hoppe's effective ones, with their weighted bond lengths. The layered structure is the wurtzite's own cell, relaxed with each column's mean buckling held at zero, so it needn't be a minimum. Rock salt and zinc blende have a quasi-random arrangement of their own. Two cells' levels are lined up by the mean electrostatic potential at their O atoms. There is no vibrational, surface or interface energy.", "known_errors": ["The checks against measurements give mean differences, for r²SCAN+rVV10 unless another method is named. Our marks were set beforehand. A value's is in brackets, and changes between compositions or stresses have to be within 50% of their size, with 80% going the right way.", "The lattice constant a, against AlScN and GaScN films: 0.8% off on 13 values (mark 1%); the changes are 31% off; 9 of 9 go the right way. This met our marks.", "The ratio c/a, against AlScN, AlBN, GaScN and ZnMgO films: 0.9% off on 20 values (mark 1.5%); the changes are 33% off; 12 of 12 go the right way. This met our marks.", "The HSE06 gap, against AlScN, AlBN, AlYN and ZnMgO films: 12% off on 13 values (mark 10%); the changes are 39% off; 7 of 8 go the right way. This missed our marks.", "The dopant's share past which rock salt is lower than wurtzite, against where it first appears in films: 33% off on 4 values (mark 25%). This missed our marks. It's 49% against 35 to 40% in AlScN, 37% against 58% in ZnMgO, and 19% against 30% in AlCrN.", "Other dopants weren't checked, nor the effects of vacancies or strain.", "VASP's r²SCAN+rVV10 differs by 1% on 7 energies (of 339 meV per formula unit on average).", "In undoped crystals, on 33 energies (of 350 meV per formula unit on average), the differences from the RPA are 3% for r²SCAN+rVV10, 5% for r²SCAN, 9% for PBEsol, 6% for LDA and 4% for HSE06.", "A doped cell's stress-free phases are searched twice, the second time harder. So a lower form may remain.", "Another quasi-random arrangement of the dopants changed 36 energies between phases by 5% on average, and 27 meV per formula unit at most."], "energy_over_the_wurtzite_phase_meV_per_formula_unit": {"layered hexagonal (held flat)": {"r²SCAN+rVV10": 285.3, "r²SCAN": 263.7, "PBEsol": 288.8, "LDA": 321.4, "HSE06": 259.4, "methods_agree_on_the_sign": "yes"}, "zinc blende": {"r²SCAN+rVV10": 18.1, "r²SCAN": 18.6, "PBEsol": 17.5, "LDA": 16.6, "HSE06": 20.2, "methods_agree_on_the_sign": "yes"}}, "lowest_of_these": {"r²SCAN+rVV10": "wurtzite", "r²SCAN": "wurtzite", "PBEsol": "wurtzite", "LDA": "wurtzite", "HSE06": "wurtzite"}, "changes": {"from": "BeO, stress-free", "the layered hexagonal (held flat) phase's energy over the wurtzite phase's, in meV per formula unit": {"r²SCAN+rVV10": -5.3, "r²SCAN": -1.3, "PBEsol": -8.7, "LDA": -13.7, "HSE06": 0.0, "methods_agree_on_the_sign": "too close to tell"}, "the zinc blende phase's energy over the wurtzite phase's, in meV per formula unit": {"r²SCAN+rVV10": 4.5, "r²SCAN": 4.4, "PBEsol": 4.1, "LDA": 4.3, "HSE06": 4.4, "methods_agree_on_the_sign": "yes"}, "the wurtzite phase's gap, in eV": {"r²SCAN+rVV10": -0.42, "r²SCAN": -0.42, "PBEsol": -0.39, "LDA": -0.43, "HSE06": -0.41, "methods_agree_on_the_sign": "yes"}, "the wurtzite phase's last filled and first empty levels, in eV": {"HSE06": [-0.04, -0.45]}}, "phases": {"wurtzite": {"search": "PET-MAD relaxed 51 starts, of which 51 kept this phase, and r²SCAN+rVV10 refined 2.", "r²SCAN+rVV10": {"a_A": 2.712, "c_A": 4.393, "c_over_a": 1.62, "mean_u": 0.3782, "least_and_most_buckling_of_a_column_A": [0.4, 0.57], "volume_per_cation_site_A3": 14.0, "by_element": {"Be": {"coordination": 4.0, "bond_A": 1.648, "bader_charge_e": 1.76}, "Mg": {"coordination": 4.0, "bond_A": 1.869, "bader_charge_e": 1.73}, "O": {"coordination": 3.9, "bond_A": 1.651, "bader_charge_e": -1.75}}}, "r²SCAN": {"a_A": 2.717, "c_A": 4.4}, "PBEsol": {"a_A": 2.718, "c_A": 4.4}, "LDA": {"a_A": 2.69, "c_A": 4.358}, "gap_eV": {"r²SCAN+rVV10": 8.13, "r²SCAN": 8.14, "PBEsol": 7.13, "LDA": 7.51, "HSE06": 9.21}}, "layered hexagonal (held flat)": {"r²SCAN+rVV10": {"a_A": 2.714, "c_A": 5.075, "c_over_a": 1.87, "mean_u": 0.5, "least_and_most_buckling_of_a_column_A": [0.0, 0.0], "volume_per_cation_site_A3": 16.19, "by_element": {"Be": {"coordination": 3.0, "bond_A": 1.558, "bader_charge_e": 1.76}, "Mg": {"coordination": 3.5, "bond_A": 1.854, "bader_charge_e": 1.74}, "O": {"coordination": 2.9, "bond_A": 1.56, "bader_charge_e": -1.76}}}, "r²SCAN": {"a_A": 2.709, "c_A": 5.283}, "PBEsol": {"a_A": 2.73, "c_A": 4.926}, "LDA": {"a_A": 2.717, "c_A": 4.683}, "gap_eV": {"r²SCAN+rVV10": 6.55, "r²SCAN": 6.44, "PBEsol": 5.76, "LDA": 6.13, "HSE06": 7.6}, "last_filled_and_first_empty_levels'_shifts_from_the_wurtzite_phase_eV": {"HSE06": [0.0, -1.61]}}, "rock salt": {"search": "PET-MAD relaxed 27 starts, of which 0 kept this phase, and r²SCAN+rVV10 refined 2.", "not_found": "In r²SCAN+rVV10 it distorted past our own limit of 0.40 Å rms. It ended 1.16 Å rms from that lattice's sites. That end lies at +146.8 meV per formula unit from the wurtzite phase."}, "zinc blende": {"search": "PET-MAD relaxed 51 starts, of which 51 kept this phase, and r²SCAN+rVV10 refined 2.", "r²SCAN+rVV10": {"a_A": 3.824, "volume_per_cation_site_A3": 13.98, "by_element": {"Be": {"coordination": 4.0, "bond_A": 1.647, "bader_charge_e": 1.75}, "Mg": {"coordination": 4.0, "bond_A": 1.865, "bader_charge_e": 1.72}, "O": {"coordination": 3.9, "bond_A": 1.65, "bader_charge_e": -1.75}}}, "r²SCAN": {"a_A": 3.83}, "PBEsol": {"a_A": 3.831}, "LDA": {"a_A": 3.793}, "gap_eV": {"r²SCAN+rVV10": 7.66, "r²SCAN": 7.71, "PBEsol": 6.64, "LDA": 6.68, "HSE06": 8.62}, "last_filled_and_first_empty_levels'_shifts_from_the_wurtzite_phase_eV": {"HSE06": [-0.04, -0.62]}}}, "r²SCAN+rVV10_structure_of_the_wurtzite_phase": {"cell_A": [[8.137, 0.0, 0.0], [0.0, 9.396, 0.0], [0.0, 0.0, 8.786]], "fractional_positions": {"Be": "0.0000 0.0017 0.9999; 0.1654 0.2519 0.9998; 0.0019 0.1674 0.2497; 0.1655 0.4190 0.2494; 0.9960 0.9979 0.4994; 0.1654 0.2575 0.4992; 0.0007 0.1666 0.7489; 0.1666 0.4174 0.7495; 0.9997 0.4997 0.9992; 0.1663 0.7482 0.0001; 0.0033 0.6677 0.2491; 0.1607 0.9141 0.2468; 0.9975 0.4996 0.4997; 0.1612 0.7461 0.4991; 0.0008 0.6660 0.7505; 0.1658 0.9160 0.7559; 0.3324 0.0013 0.0028; 0.5002 0.2498 0.0000; 0.3311 0.1738 0.2474; 0.4998 0.4112 0.2488; 0.5011 0.2565 0.4991; 0.3328 0.1680 0.7556; 0.4988 0.4159 0.7505; 0.3331 0.4998 0.9993; 0.4944 0.7518 0.9973; 0.3287 0.6684 0.2490; 0.5003 0.9175 0.2460; 0.3336 0.5018 0.4991; 0.5046 0.7464 0.5062; 0.3321 0.6664 0.7497; 0.5005 0.9176 0.7565; 0.6680 0.0009 0.9998; 0.8343 0.2485 0.9992; 0.6668 0.1651 0.2491; 0.8342 0.4095 0.2487; 0.6713 0.9972 0.4987; 0.8334 0.2483 0.4996; 0.6664 0.1665 0.7491; 0.8346 0.4148 0.7506; 0.6671 0.4933 0.9970; 0.8392 0.7533 0.9972; 0.8389 0.9210 0.2488; 0.6690 0.4977 0.5072; 0.8347 0.7496 0.5065; 0.6673 0.6661 0.7535; 0.8339 0.9179 0.7505", "Mg": "0.3334 0.0012 0.4941; 0.6670 0.6659 0.2467", "O": "0.0016 0.0046 0.1869; 0.1645 0.2539 0.1871; 0.0017 0.1664 0.4391; 0.1642 0.4218 0.4382; 0.0012 0.9999 0.6889; 0.1671 0.2508 0.6887; 0.0009 0.1670 0.9372; 0.1665 0.4174 0.9381; 0.9978 0.5003 0.1880; 0.1660 0.7477 0.1873; 0.9962 0.6634 0.4391; 0.1454 0.9050 0.4310; 0.9995 0.4996 0.6885; 0.1663 0.7503 0.6885; 0.0012 0.6655 0.9370; 0.1655 0.9156 0.9436; 0.3304 0.0038 0.1965; 0.4997 0.2471 0.1871; 0.3328 0.1908 0.4317; 0.5031 0.4210 0.4389; 0.3328 0.0005 0.7087; 0.4994 0.2497 0.6886; 0.3323 0.1684 0.9429; 0.4979 0.4154 0.9373; 0.3343 0.5001 0.1888; 0.4786 0.7592 0.1796; 0.3340 0.6682 0.4393; 0.5213 0.9039 0.4310; 0.3333 0.5002 0.6877; 0.4993 0.7510 0.6943; 0.3314 0.6655 0.9364; 0.5008 0.9186 0.9422; 0.6685 0.9996 0.1870; 0.8355 0.2455 0.1884; 0.6654 0.1657 0.4384; 0.8329 0.4140 0.4390; 0.6660 0.9997 0.6885; 0.8335 0.2488 0.6879; 0.6667 0.1671 0.9379; 0.8355 0.4144 0.9373; 0.6673 0.4773 0.1809; 0.8544 0.7618 0.1815; 0.6702 0.6626 0.4612; 0.8338 0.9159 0.4391; 0.6672 0.4977 0.6948; 0.8349 0.7508 0.6940; 0.6672 0.6662 0.9457; 0.8340 0.9191 0.9369"}}, "run_times": ["one phase's search with PET-MAD, and its r²SCAN+rVV10 relaxations in our DFT code, 6 runs (96 atoms): 94 to 810 s each on 8 vCPUs (AMD EPYC, AMD EPYC 9755, Intel Xeon).", "one route's r²SCAN+rVV10 relaxations and elastic bands in our DFT code, with starts and steps from PET-MAD (96 atoms): 673 s on 8 vCPUs (AMD EPYC 9755).", "r²SCAN+rVV10 single points in our DFT code, with a search for lower electronic states and Bader charges (96 atoms): 307 s on 8 vCPUs (AMD EPYC 9755).", "the phases, bands and saddle relaxed again in r²SCAN, in our DFT code, with steps from PET-MAD (96 atoms): 444 s on 8 vCPUs (AMD EPYC 9755).", "r²SCAN single points in our DFT code, with a search for lower electronic states (96 atoms): 49 s on 8 vCPUs (AMD EPYC 9755).", "the phases, bands and saddle relaxed again in PBEsol, in our DFT code, with steps from PET-MAD (96 atoms): 404 s on 8 vCPUs (AMD EPYC 9755).", "PBEsol single points in our DFT code, with a search for lower electronic states (96 atoms): 29 s on 8 vCPUs (AMD EPYC 9755).", "the phases, bands and saddle relaxed again in LDA, in our DFT code, with steps from PET-MAD (96 atoms): 427 s on 8 vCPUs (AMD EPYC 9755).", "LDA single points in our DFT code, with a search for lower electronic states (96 atoms): 30 s on 8 vCPUs (AMD EPYC 9755).", "HSE06 single points in our DFT code, with a search for lower electronic states (96 atoms): 22 s on one H100."]}